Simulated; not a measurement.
{"formula": "C8H7CoNO5", "space_group": "P-1", "property": "orbital make-up of the electronic states", "method": {"name": "r²SCAN+rVV10, with Löwdin's projections of the states", "program": "our DFT code", "known_error": "In our tests on 61 crystals, our DFT code and VASP agreed within 0.05 eV on a centre and 1 point on a share nine times in ten, but another choice of orbitals often changes a share by 10 to 60% of itself, and typically moves a centre by 0.1 eV, or by 0.3 for an early metal's d and 0.7 for a metal's p."}, "notes": ["Our DFT code projects the states on free atoms' orbitals, made orthogonal by Löwdin's method, and our own script averages over energy, so counts and shares are approximate.", "A shell's centre is the mean energy of the middle 80% of its filled states, over all its element's atoms, and its marks are the means around their 10% and 90% points. Its count includes its share of the bonds, so a formally empty shell has one too.", "What a shell has below the lowest energy that is counted, as in the 2s bands of N, O and F, is left out, so its count can be short.", "Energies are from the valence-band top, and states are counted down to −12 eV. A shell may have gaps between its marks, so its centre is a mean and needn't be a level. Weight in a distant band can pull a mark far out, and the centre too.", "The shares of the highest filled and the lowest empty state are means over any states that are degenerate with them. Those within 0.3 eV can differ, since a flatter band nearby can outweigh that state.", "The rest of the states lies in shells that aren't named, such as most elements' outer s, or in no orbital, as between the atoms. Most metals' empty p shells aren't projected on, so their neighbours' counts and shares take in part of that weight.", "The remaining notes are on the crystal's structure and ground state.", "Without a U, the gap in r²SCAN+rVV10 of a compound with moments on an open d shell can be several times too narrow.", "r²SCAN+rVV10 can choose the wrong magnetic order, or give one to a crystal that really has none."], "structure": {"cell": {"a": 6.412, "b": 6.974, "c": 9.641, "alpha": 107.5, "beta": 94.97, "gamma": 98.2}, "sites": [["N", "2i", 0.1369, 0.2596, 0.2061], ["H", "2i", 0.0342, 0.2132, 0.11], ["H", "2i", 0.0807, 0.37, 0.2808], ["H", "2i", 0.0839, 0.4875, 0.8789], ["H", "2i", 0.1853, 0.8587, 0.5559], ["H", "2i", 0.3366, 0.9765, 0.705], ["H", "2i", 0.3087, 0.1198, 0.9626], ["H", "2i", 0.4233, 0.5585, 0.3951], ["Co", "2i", 0.1072, 0.0125, 0.2982], ["C", "2i", 0.1679, 0.2884, 0.6094], ["C", "2i", 0.2433, 0.5403, 0.8616], ["C", "2i", 0.2871, 0.8117, 0.1014], ["C", "2i", 0.3151, 0.4483, 0.73], ["C", "2i", 0.3428, 0.3328, 0.1813], ["C", "2i", 0.3773, 0.6984, 0.9712], ["C", "2i", 0.4141, 0.2412, 0.0485], ["C", "2i", 0.478, 0.4874, 0.2918], ["O", "2i", 0.0233, 0.762, 0.3691], ["O", "2i", 0.0889, 0.8181, 0.0848], ["O", "2i", 0.1938, 0.8973, 0.6626], ["O", "2i", 0.24, 0.2141, 0.4913], ["O", "2i", 0.3967, 0.9081, 0.2245]], "relaxed_in": "r²SCAN+rVV10", "starting_structure": "a measured one from the Crystallography Open Database"}, "values": {"filled_shells": {"N 2p": {"electrons_per_atom": 4.0, "centre_eV": -6.54, "lower_mark_eV": -9.8, "upper_mark_eV": -2.2}, "H 1s": {"electrons_per_atom": 0.5, "centre_eV": -7.28, "lower_mark_eV": -9.8, "upper_mark_eV": -4.5}, "Co 3d": {"electrons_per_atom": 7.2, "centre_eV": -1.78, "lower_mark_eV": -4.8, "upper_mark_eV": -0.1}, "C 2p": {"electrons_per_atom": 2.4, "centre_eV": -5.75, "lower_mark_eV": -9.8, "upper_mark_eV": -1.9}, "O 2p": {"electrons_per_atom": 4.8, "centre_eV": -4.78, "lower_mark_eV": -8.6, "upper_mark_eV": -2.1}}, "shares_within_0.3_eV_of_the_valence_band_top_percent": {"Co 3d": 89, "O 2p": 6, "C 2p": 3, "N 2p": 1, "the rest": 1}, "shares_within_0.3_eV_of_the_conduction_band_bottom_percent": {"Co 3d": 86, "C 2p": 8, "O 2p": 5, "the rest": 2}, "shares_of_the_highest_filled_state_percent": {"Co 3d": 88, "O 2p": 7, "C 2p": 4, "N 2p": 1, "the rest": 1}, "shares_of_the_lowest_empty_state_percent": {"Co 3d": 83, "C 2p": 10, "O 2p": 5, "the rest": 2}}, "ground_state": {"method": "r²SCAN+rVV10", "program": "our DFT code", "energy_above_hull_meV_per_atom": 143, "magnetic_order": "antiferromagnetic"}, "run_times": {"this_property": ["Our DFT code, r²SCAN+rVV10 single point with density of states (44 atoms, 48 k-points, 486-point k-mesh for the density of states, spin-polarised): 7.9 min on 16 vCPUs (AMD EPYC)."]}}